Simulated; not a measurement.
{"formula": "VFe4Pd5", "space_group": "P4/mmm", "property": "magnetic ground state among collinear orders", "method": {"name": "r²SCAN", "program": "dft", "known_error": "On metals of V to Ni other than oxides and halides in our tests, it told rightly whether a magnet has a net moment or is an antiferromagnet in 82 of 96, made strong magnets' net moments 14% too large on average, and gave moments to 13 of 22 that have no magnetic order. Its competing phases and elements may have used any of our builds. Put on one zero, their energies agreed within 0.13 meV per atom in nine of ten, but about one magnetic run in fifty ended in another state."}, "notes": ["The moments are spins alone, and a site's is that within a sphere whose radius is about 0.4 of its atom's shortest bond.", "A label such as Fe1 counts that element's sites, in the structure's order.", "r²SCAN puts the magnetic metals Cr, Fe and Co too low in energy beside many of their compounds, so one that has been made can seem unstable, most of all where that element is among its competing phases.", "Plain r²SCAN's moments in the antiferromagnetic metals that we tested were about right where the measured ones are large, but 1 to 2 μB too high where those are about 2 μB or less. Plain r²SCAN also gives moments, small or large, to many metals that have no magnetic order."], "caution": "Some of these results are doubtful; see the notes after them.", "structure": {"cell": {"a": 2.698, "c": 18.863}, "sites": [["V", "1a", 0, 0, 0], ["Fe", "2g", 0, 0, 0.2019], ["Fe", "2g", 0, 0, 0.4006], ["Pd", "1d", 0.5, 0.5, 0.5], ["Pd", "2h", 0.5, 0.5, 0.1003], ["Pd", "2h", 0.5, 0.5, 0.3012]], "relaxed_in": "r²SCAN", "starting_structure": "a calculated one from the Alexandria database"}, "values": {"magnetic_order": "antiferromagnetic", "kind_of_order_is_decided_in_this_method": false, "net_moment_μB_per_formula_unit": 0.0, "site_moments_μB": {"Fe1": [3.26, -3.26], "Fe2": [3.26, -3.26], "Pd1": [0.38, -0.38], "Pd2": [0.2, -0.2], "Pd3": [0.37, -0.37]}, "list_of_orders": [{"order": "the ground state's order", "energy_meV_per_magnetic_atom": -3.9}, {"order": "parallel spins", "energy_meV_per_magnetic_atom": 0}, {"order": "spins opposed in half of the Fe1–Fe2 pairs at 3.75 Å and none of the Fe2–Fe2 pairs at 3.75 Å", "energy_meV_per_magnetic_atom": 13.7}, {"order": "spins opposed in all of the V–V pairs at 2.70 Å, all of the Fe1–Fe2 pairs at 3.75 Å and all of the Fe2–Fe2 pairs at 3.75 Å (1.5 μB on V)", "energy_meV_per_magnetic_atom": 166}]}, "ground_state": {"method": "r²SCAN", "program": "dft", "energy_above_hull_meV_per_atom": 57}, "notes_on_the_results": {"notes": ["By their coarse meshes of k-points, the list's energies can be several meV off.", "The magnetic order is undecided, since the lowest states are too close to rank with confidence. One of them has a net moment of 13.9 μB per formula unit, and the values are for another. Spins are parallel out to 7.50 Å, and opposed in all of the Fe1–Fe1 pairs at 7.61 Å and in none at 7.63 Å.", "This is the lowest state found from 29 collinear starts. The list's distances and energies, per Fe, are from rougher runs with fewer k-points, on the structure relaxed from parallel spins. With the two compared states relaxed and with the full k-points, this state lies 3.9 meV per Fe below parallel spins. The list leaves out further states, from +19.3 up."]}}